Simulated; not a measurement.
{"formula": "Sr4GeP", "space_group": "P4/mmm", "property": "plasma frequency and Fermi velocity", "method": {"name": "r²SCAN", "program": "The DFT code and BoltzTraP2 26.3.1", "known_error": "In our tests on 28 metals, its plasma frequencies missed the measured ones by 13% in the median and were mostly too high, most of all in the magnets Fe and FeSn, at 1.7 and 2.6 times the measured."}, "notes": ["BoltzTraP2 interpolated the bands from 105 irreducible k-points. The sums over the Fermi surface are at 300 K, without spin–orbit coupling. The plasma frequency is Drude's, unscreened. All electrons are taken to have one mean free path λ, which isn't calculated. Correlations that make electrons heavier are left out.", "These are the figures of the magnetic order that is given, and can change much with that order."], "caution": "The crystal's structure or ground state is in some doubt; see the notes after the results.", "structure": {"cell": {"a": 5.268, "c": 7.436}, "sites": [["Sr", "4i", 0, 0.5, 0.2538], ["Ge", "1a", 0, 0, 0], ["P", "1d", 0.5, 0.5, 0.5]], "relaxed_in": "r²SCAN", "starting_structure": "a calculated one from the Alexandria database"}, "values": {"plasma_frequency_eV": 2.3, "rms_fermi_velocity_1e5_m_per_s": 4.5, "resistivity_times_mean_free_path_1e-16_ohm_m2": 46.8, "lowest_plasma_frequency_eV": 2.22, "highest_plasma_frequency_eV": 2.46, "resistivity_times_mean_free_path_along_best_axis_1e-16_ohm_m2": 42.9, "resistivity_times_mean_free_path_along_worst_axis_1e-16_ohm_m2": 49.0, "spin_polarisation_of_current_percent": 81}, "ground_state": {"method": "r²SCAN", "program": "dft", "energy_above_hull_meV_per_atom": 25, "magnetic_order": "ferromagnetic", "kind_of_order_is_decided_in_this_method": false}, "notes_on_the_results": {"notes": ["The plasma frequency is 2.22 eV in the ab plane and 2.46 along c, with a root mean square of 2.30.", "The resistivity times λ is 49.0 × 10⁻¹⁶ Ω m² in the ab plane and 42.9 along c, with a harmonic mean of 46.8.", "The mean plasma frequency is 2.19 eV for the majority spin and 0.72 eV for the minority spin, which add in squares. In these sums the two spins have 0.18 and 0.16 states per eV and atom, with root-mean-square velocities of 5.90 and 2.04 × 10⁵ m/s. With one relaxation time, the current's spin polarisation is 81%, in favour of the majority spin.", "The remaining notes are on the crystal's structure and ground state.", "The magnetic order is undecided, since a rougher run with opposed spins, which are slight within the atomic spheres, ended near or below parallel spins and wasn't followed up. DFT often gives a metal weak moments that the real one lacks, so this one's may not be real."]}, "run_times": {"this_property": ["r²SCAN single point with band energies, 3 runs (6 atoms, 490 k-points, spin-polarised): from 10 s (bands at 50 k-points) to 16 s (bands at 320 k-points) on 16 vCPUs (AMD EPYC), summing to 38 s.", "BoltzTraP2, band interpolation and Boltzmann transport, 2 runs (6 atoms, 4 bands): 3 s (50 irreducible k-points) and 3 s (105 irreducible k-points) on 4 vCPUs.", "Together these used 11 vCPU-minutes."]}}